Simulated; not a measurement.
{"formula": "Y2Pd2In", "space_group": "P4/mbm", "property": "vacancy", "of": {"defect": "In vacancy", "ends_as": "Pd on In's site beside a vacancy of Pd", "charge": 0}, "method": {"name": "r²SCAN supercell, relaxed in a fixed cell", "program": "dft", "known_error": "In 25 pure metals the vacancy's energy was 0.3 eV from the measured one on average and up to 1.1 eV off; no alloy or metallic compound was checked, and of magnetic compounds only two oxides, whose O vacancies were 0.3 and 0.9 eV too high."}, "notes": ["It is in a supercell of 60 atoms that repeats every 10.9 Å.", "In the compound the chemical potential of In is at most its element's, and wherever it is lower, the vacancy costs less by as much."], "caution": "The crystal's structure or ground state is in some doubt; see the notes after the results.", "values": {"formation_energy_with_its_atom_put_in_its_element_eV": 2.04, "the_same_with_no_atom_moved_eV": 2.43, "element_as": "tetragonal In (space group I4/mmm)", "change_of_net_moment_muB": 0.0}, "structure": {"cell": {"a": 7.709, "c": 3.701}, "sites": [["Y", "4g", 0.1746, 0.6746, 0], ["Pd", "4h", 0.3726, 0.8726, 0.5], ["In", "2b", 0, 0, 0.5]], "relaxed_in": "r²SCAN", "starting_structure": "a calculated one from the Materials Project"}, "ground_state": {"method": "r²SCAN", "program": "dft", "energy_above_hull_meV_per_atom": 0, "magnetic_order": "none"}, "notes_on_the_results": {"notes": ["Relaxing moves the nearest atoms: 4 Pd by between 2.98 Å inwards and 0.06 Å outwards; 8 Y by 0.10 Å inwards on average. One Pd atom moves into the empty site and leaves its own, so the defect is an antisite beside a vacancy of Pd. The distances that shorten by 0.4 Å or more, to under 3.6 Å, are 4 Pd–Y from 5.74 to 3.27 Å, 2 Pd–Pd from 4.29 to 3.03 Å and 1 Pd–Pd from 6.07 to 3.04 Å.", "A learned potential (PET-OMat) gave DFT its first guess, and found no other low minimum by pushing the atoms around this vacancy. The potential also relaxed nearby atoms of other elements into the empty site. Only its lowest result was a further starting structure for DFT, with one Pd moved in from 3.0 Å away. That led to the lowest form. A form with the site still empty could persist behind a barrier, which wasn't calculated. Such a search can miss a still lower form. Also relaxed: the same site from its first guess, 0.27 eV higher (its largest move is In's 0.12 Å).", "The remaining notes are on the crystal's structure and ground state.", "Learned potentials relaxed some other structures of this formula and put them higher, and DFT didn't calculate them, so one may still be lower."]}, "run_times": {"this_property": ["The learned potential PET-OMat, relaxations of a supercell with a vacancy (59 atoms, 1 defect position): 33 s on 16 vCPUs (AMD EPYC).", "r²SCAN relaxation in a fixed cell (59 atoms, 3×3×3 k-mesh, 4 steps): 36 s on 16 vCPUs (AMD EPYC).", "r²SCAN single point, 4 runs (59 atoms): from 26 s (3×3×3 k-mesh) to 70 s (108 k-points) on 16 vCPUs (AMD EPYC), summing to 3.2 min.", "r²SCAN single point, 2 runs (10 atoms): 10 s (162 k-points) and 21 s (648 k-points) on 4 vCPUs (AMD EPYC).", "r²SCAN relaxation in a fixed cell, 2 runs (3×3×3 k-mesh, 4 steps): 85 s (60 atoms) and 1.7 min (59 atoms) on 16 vCPUs (Intel Xeon).", "r²SCAN single point, 3 runs (59 atoms): from 2.0 min (3×3×3 k-mesh, spin-polarised) to 9.4 min (108 k-points) on 16 vCPUs (Intel Xeon), summing to 15 min.", "Together these used 5.9 vCPU-hours.", "Its runs, timed or not, include those on the perfect crystal, but not any shared ones behind its element's energy.", "Besides those, the learned potential PET-OMat, relaxations with an atom of another element moved into the empty site: 8 min on 16 vCPUs (AMD EPYC), for 64 vacancies at once."]}}